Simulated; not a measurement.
{"formula": "La2TeS2", "space_group": "Immm", "property": "spin–orbit splittings at the band edges", "method": {"name": "r²SCAN with spin–orbit coupling", "program": "dft", "known_error": "In our tests on 11 semiconductors with no atom heavier than tellurium, r²SCAN's split-off energies were typically 5% under the measured ones (in Carrier and Wei, arXiv:cond-mat/0403409), while its gaps are usually too narrow, and its spin splittings have had only one test against measurement (Sakano et al., arXiv:1205.3005)."}, "notes": ["The bands, and so the gap, were made self-consistent with spin–orbit coupling, with no atom moved.", "The crystal has an inversion, which with time reversal keeps every level twofold, so no band's spins are split.", "Coordinates of k are in the reciprocal axes of the conventional cell.", "The remaining notes are on the crystal's structure and ground state.", "The gap in r²SCAN+rVV10 is typically 20 to 30% too narrow, by our tests."], "structure": {"cell": {"a": 4.492, "b": 5.508, "c": 14.428}, "sites": [["La", "4i", 0, 0, 0.1619], ["Te", "2b", 0, 0.5, 0.5], ["S", "4j", 0.5, 0, 0.286]], "relaxed_in": "r²SCAN+rVV10", "starting_structure": "a calculated one from the Alexandria database"}, "values": {"r²SCAN_gap_without_the_coupling_eV": 2.31, "r²SCAN_gap_with_the_coupling_eV": 2.27, "valence_top_at": "near k = (0.44, 0, 0)", "conduction_bottom_at": "zone-boundary point k = (0, 0, 1)", "valence_spin_splitting_meV": 0, "valence_spin_splitting_coefficient_α_eV_Å": 0, "conduction_spin_splitting_meV": 0, "conduction_spin_splitting_coefficient_α_eV_Å": 0}, "ground_state": {"method": "r²SCAN+rVV10", "program": "dft", "energy_above_hull_meV_per_atom": 106, "magnetic_order": "none"}, "notes_on_the_results": {"notes": ["Without the coupling, neither edge is a threefold level that lies clear of the other bands, so no split-off energy is given.", "The remaining notes are on the crystal's structure and ground state.", "The crystal lies 106 meV per atom above another structure of this formula, one built by analogy with a form of Nd₂TeS₂, in space group P-3m1."]}, "run_times": {"this_property": ["r²SCAN single point, 2 runs (5 atoms): 6 s (48 k-points) and 13 s (240 k-points) on 4 vCPUs (Intel Xeon).", "r²SCAN single point with band energies, 2 runs (5 atoms, 48 k-points): 10 s (bands at 11 k-points) and 15 s (bands at 78 k-points) on 4 vCPUs (Intel Xeon).", "r²SCAN+SOC single point with band energies (5 atoms, 48 k-points, with a search for the band edges over many further k-points): 7 s on 16 vCPUs (Intel Xeon).", "Together these used 4.8 vCPU-minutes."]}}